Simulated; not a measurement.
{"formula": "CsHoZnTe3", "space_group": "Cmcm", "property": "relaxed structure and ground state", "method": {"name": "PBEsol", "program": "VASP 6.6.1", "in_general": "The crystal is relaxed with density functional theory in VASP, a plane-wave PAW code, using PBEsol, a GGA functional, with spin. DFT starts from a learned potential's guess (PET-MAD or PET-OMat) where that lies near the starting structure, and from the starting structure too where the guess goes far. A few collinear magnetic orders are tried wherever a moment survives, and the relaxation keeps the starting symmetry unless such an order lowers it. All this is at 0 K, for perfectly ordered crystals, without zero-point energy, spin–orbit coupling, a Hubbard U or long-range dispersion forces. VASP gives the energies, forces and stresses, and our own optimiser moves the atoms and the cell, with the stress corrected for the finite cutoff.", "caveats": ["Holding 4f in the core can leave false steps in formation energy against La and Lu, which keep it in the valence. We haven't measured them in PBEsol. A frozen 4f shell overstates the lanthanides' contraction. In our r²SCAN tests against measured cells, insulators' volumes were typically 2% too large with Pr or Nd and 1 to 2% too small with Dy to Tm, against 0.5% too large with Y, La or Lu.", "Spin–orbit coupling, which is left out, may narrow this gap. In our tests on 257 tellurides, pooled over methods from PBE and r²SCAN to hybrids and G₀W₀, it took 0.2 eV off the gap in the median, and up to 0.6.", "Our PAW files hold the 4f electrons of Ho in the core, as those of a trivalent ion, so its 4f moments and levels are left out unless a method treats that shell by name."]}, "notes": ["Ho is calculated as trivalent, with its 4f electrons held in the core, so their moment and levels are left out.", "Holding 4f in the core can leave false steps in formation energy against La and Lu, which keep it in the valence. We haven't measured them in PBEsol. A frozen 4f shell overstates the lanthanides' contraction. In our r²SCAN tests against measured cells, insulators' volumes were typically 2% too large with Pr or Nd and 1 to 2% too small with Dy to Tm, against 0.5% too large with Y, La or Lu."], "structure": {"cell": {"a": 4.338, "b": 16.777, "c": 11.456}, "sites": [["Cs", "4c", 0, 0.2526, 0.25], ["Ho", "4a", 0, 0, 0], ["Zn", "4c", 0, 0.5366, 0.25], ["Te", "4c", 0, 0.9387, 0.25], ["Te", "8f", 0, 0.3788, 0.557]], "relaxed_in": "PBEsol", "starting_structure": "a measured one from the Crystallography Open Database", "before_relaxation": {"space_group": "Cmcm", "cell": {"a": 4.376, "b": 16.721, "c": 11.582}, "sites": [["Cs", "4c", 0, 0.2555, 0.25], ["Ho", "4a", 0, 0, 0], ["Zn", "4c", 0, 0.5397, 0.25], ["Te", "4c", 0, 0.9411, 0.25], ["Te", "8f", 0, 0.3776, 0.556]]}}, "values": {"volume_Å3_per_atom": 34.74, "density_g_per_cm3": 5.94, "formation_energy_eV_per_atom": -1.072, "band_gap_eV": 1.25, "least_direct_gap_eV": 1.25, "magnetic_order_without_4f_moments": "none"}, "measured": ["Measured at 153 K: a = 4.376 Å, b = 16.721 Å and c = 11.582 Å (Yao et al., Inorganic Chemistry, 2004; COD 4312035). The relaxed volume is 1.6% smaller. In the measured cell, the relaxed fractional coordinates put every atom within 0.06 Å of its measured place."], "notes_on_the_results": {"notes": ["Relaxed CsHoZnTe₃: space group Cmcm, 12 atoms in the primitive cell, 34.74 Å³ per atom, 5.94 g/cm³", "Neighbours: Cs has 8 Te (6 at 3.80 and 2 at 4.10 Å). Ho has 6 Te at 3.04 Å [HoTe₆ octahedron]. Zn has 4 Te (2 at 2.63 and 2 at 2.72 Å) [ZnTe₄ tetrahedron, angles 106 to 115°]. Te1 has 2 Zn at 2.72 Å (106° apart), 2 Ho at 3.04 Å and 2 Cs at 3.80 Å. Te2 has 1 Zn at 2.63 Å, 2 Ho at 3.04 Å and 3 Cs (2 at 3.80 and 1 at 4.10 Å). The shortest Ho–Zn distance is 3.64 Å.", "Formation energy: −1.072 eV per atom, from bcc Cs (space group Im-3m), hcp Ho (space group P6_3/mmc), hcp Zn (space group P6_3/mmc) and trigonal Te (space group P3_121).", "Magnetism: no moments survive from a start with parallel spins. Ho's 4f moment is left out, since its 4f electrons are held in the core.", "Band gap (PBEsol): 1.25 eV, direct, at Γ. Spin–orbit coupling, which is left out, may narrow this gap. In our tests on 257 tellurides, pooled over methods from PBE and r²SCAN to hybrids and G₀W₀, it took 0.2 eV off the gap in the median, and up to 0.6."]}, "run_times": {"this_calculation": ["VASP, PBEsol single point, 2 runs (12 atoms): 63 s (81 k-points) and 81 s (20 k-points, spin-polarised, light settings) on 16 vCPUs.", "The learned potential PET-OMat, finite-difference Hessian to precondition DFT's relaxation (12 atoms): 11 s on 4 vCPUs (AMD EPYC).", "VASP, PBEsol relaxation (12 atoms, 20 k-points, 4 steps): 2.7 min on 16 vCPUs (AMD EPYC).", "VASP, PBEsol single point with band energies (12 atoms, 24 k-points, bands at 57 k-points): 2.2 min on 16 vCPUs (AMD EPYC).", "Together these used 1.9 vCPU-hours."]}}